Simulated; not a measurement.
{"formula": "Ni2PtZn", "space_group": "I4/mmm", "property": "magnetic ground state among collinear orders", "method": {"name": "r²SCAN", "program": "dft", "known_error": "On metals of V to Ni other than oxides and halides in our tests, it told rightly whether a magnet has a net moment or is an antiferromagnet in 82 of 96, made strong magnets' net moments 14% too large on average, and gave moments to 13 of 22 that have no magnetic order. Its competing phases and elements may have used any of our builds. Put on one zero, their energies agreed within 0.13 meV per atom in nine of ten, but about one magnetic run in fifty ended in another state."}, "notes": ["The moments are spins alone, and a site's is that within a sphere whose radius is about 0.4 of its atom's shortest bond.", "The values with spin–orbit coupling rest on a further run, with no atom moved and the spins started along c. All the others leave it out.", "Moments that are too large can reverse the polarisation's sign, as they do in iron.", "In our tests r²SCAN made most magnetic metals' net moments too large, a few by over half. A weak moment can be several times too large, and even a large one may not be real."], "caution": "Some of these results are doubtful; see the notes after them.", "structure": {"cell": {"a": 3.697, "c": 7.262}, "sites": [["Ni", "4d", 0, 0.5, 0.25], ["Pt", "2a", 0, 0, 0], ["Zn", "2b", 0, 0, 0.5]], "relaxed_in": "r²SCAN", "starting_structure": "a calculated one from the Open Quantum Materials Database"}, "values": {"magnetic_order": "ferromagnetic", "kind_of_order_is_decided_in_this_method": true, "net_moment_μB_per_formula_unit": 1.35, "magnetisation_T": 0.32, "site_moments_μB": {"Ni": 0.62, "Pt": 0.24}, "spin_polarisation_at_fermi_level_percent": -62, "with_spin_orbit": {"sizes_of_spin_moments_μB": {"Ni": 0.59, "Pt": 0.22}, "net_spin_moment_μB_per_formula_unit": 1.27}, "without_it_on_the_same_k_points": {"sizes_of_spin_moments_μB": {"Ni": 0.62, "Pt": 0.24}, "net_spin_moment_μB_per_formula_unit": 1.35}, "list_of_orders": [{"order": "parallel spins", "energy_meV_per_magnetic_atom": 0}, {"order": "spins opposed in half of the Ni–Ni pairs at 2.61 Å and all at 3.63 Å (no moment on Pt)", "energy_meV_per_magnetic_atom": 18.3}, {"order": "spins opposed in 1/4 of the Ni–Ni pairs at 2.61 Å and half at 3.63 Å (0.5 μB on Ni and 0.1 μB on Pt)", "energy_meV_per_magnetic_atom": 31}, {"order": "spins opposed in none of the Ni–Ni pairs at 2.61 Å and all at 3.63 Å (0.3 μB on Ni and no moment on Pt)", "energy_meV_per_magnetic_atom": 36}]}, "ground_state": {"method": "r²SCAN", "program": "dft", "energy_above_hull_meV_per_atom": 100}, "notes_on_the_results": {"notes": ["By their coarse meshes of k-points, the list's energies can be several meV off.", "The polarisation is averaged over about 0.1 eV, and is negative since it favours the minority spin.", "This is the lowest state found from 11 collinear starts. The list's distances and energies, per Ni, are from rougher runs with fewer k-points, on the structure relaxed from parallel spins. With the two compared states relaxed and with the full k-points, the best other state lies 15.9 meV per Ni higher. The list leaves out further states, from +37 up."]}}